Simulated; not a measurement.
{"formula": "Ti5MnSb2", "space_group": "I4/mcm", "property": "magnetic ground state among collinear orders", "method": {"name": "r²SCAN", "program": "dft", "known_error": "On metals of V to Ni other than oxides and halides in our tests, it told rightly whether a magnet has a net moment or is an antiferromagnet in 82 of 96, made strong magnets' net moments 14% too large on average, and gave moments to 13 of 22 that have no magnetic order. Its competing phases and elements may have used any of our builds. Put on one zero, their energies agreed within 0.13 meV per atom in nine of ten, but about one magnetic run in fifty ended in another state."}, "notes": ["The moments are spins alone, and a site's is that within a sphere whose radius is about 0.4 of its atom's shortest bond.", "A label such as Ti1 counts that element's sites, in the structure's order.", "The values with spin–orbit coupling rest on a further run, with no atom moved and the spins started along c. All the others leave it out.", "The polarisation is averaged over about 0.1 eV.", "Moments that are too large can reverse the polarisation's sign, as they do in iron.", "In our tests r²SCAN made most magnetic metals' net moments too large, a few by over half. A weak moment can be several times too large, and even a large one may not be real."], "caution": "Some of these results are doubtful; see the notes after them.", "values": {"magnetic_order": "ferromagnetic", "kind_of_order_is_decided_in_this_method": true, "net_moment_μB_per_formula_unit": 1.32, "magnetisation_T": 0.11, "site_moments_μB": {"Ti1": 0.35, "Ti2": -0.35, "Mn": 2.62}, "spin_polarisation_at_fermi_level_percent": 23, "with_spin_orbit": {"sizes_of_spin_moments_μB": {"Ti": 0.34, "Mn": 2.62}, "net_spin_moment_μB_per_formula_unit": 1.31}, "without_it_on_the_same_k_points": {"sizes_of_spin_moments_μB": {"Ti": 0.34, "Mn": 2.62}, "net_spin_moment_μB_per_formula_unit": 1.31}, "list_of_orders": [{"order": "parallel spins", "energy_meV_per_magnetic_atom": 0}, {"order": "spins opposed in none of the Mn–Mn pairs at 2.58 Å and all at 7.40 Å", "energy_meV_per_magnetic_atom": 10.0}, {"order": "spins opposed in none of the Mn–Mn pairs at 2.58 Å and 3/4 at 7.40 Å", "energy_meV_per_magnetic_atom": 13.6}, {"order": "spins opposed in none of the Mn–Mn pairs at 2.58 Å and half at 7.40 Å", "energy_meV_per_magnetic_atom": 18.0}, {"order": "spins opposed in all of the Mn–Mn pairs at 2.58 Å and none at 7.40 Å", "energy_meV_per_magnetic_atom": 120}]}, "structure": {"cell": {"a": 10.463, "c": 5.168}, "sites": [["Ti", "4b", 0, 0.5, 0.25], ["Ti", "16k", 0.0724, 0.2061, 0], ["Mn", "4a", 0, 0, 0.25], ["Sb", "8h", 0.1632, 0.6632, 0]], "relaxed_in": "r²SCAN", "starting_structure": "a calculated one from the Materials Project"}, "ground_state": {"method": "r²SCAN", "program": "dft", "energy_above_hull_meV_per_atom": 4}, "notes_on_the_results": {"notes": ["By their coarse meshes of k-points, the list's energies can be several meV off.", "The opposed moments on Ti are too small to count in the order's name, and over 0.5 μB they would make it ferrimagnetic.", "This is the lowest state found from 15 collinear starts. The list's distances and energies, per Mn, are from rougher runs with fewer k-points, on the structure relaxed from parallel spins. With the two compared states relaxed and with the full k-points, the best other state lies 8.5 meV per Mn higher. The list leaves out further states, from +99 up."]}}